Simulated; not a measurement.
{"formula": "CaAuGa", "space_group": "Pnma", "property": "vacancy", "of": {"defect": "Ca vacancy", "charge": 0}, "method": {"name": "r²SCAN supercell, relaxed in a fixed cell", "program": "dft", "known_error": "In 25 pure metals the vacancy's energy was 0.3 eV from the measured one on average and up to 1.1 eV off; no alloy or metallic compound was checked, and of magnetic compounds only two oxides, whose O vacancies were 0.3 and 0.9 eV too high."}, "notes": ["It is in a supercell of 48 atoms that repeats every 10.6 Å.", "Its cell was run without spin, so no moment was looked for.", "In the compound the chemical potential of Ca is at most its element's, and wherever it is lower, the vacancy costs less by as much.", "The values leave out spin–orbit coupling.", "The remaining notes are on the crystal's structure and ground state.", "A real form can lie above another if it is made at high pressure or temperature. DFT can also misrank two forms, as r²SCAN puts rutile above anatase, and hcp Co above bcc."], "caution": "The crystal's structure or ground state is in some doubt; see the notes after the results.", "structure": {"cell": {"a": 7.298, "b": 4.548, "c": 7.666}, "sites": [["Ca", "4c", 0.0062, 0.25, 0.1994], ["Au", "4c", 0.2956, 0.25, 0.907], ["Ga", "4c", 0.1802, 0.25, 0.5802]], "relaxed_in": "r²SCAN", "starting_structure": "a measured one from the Crystallography Open Database"}, "values": {"formation_energy_with_its_atom_put_in_its_element_eV": 2.78, "the_same_with_no_atom_moved_eV": 2.96, "element_as": "fcc Ca (space group Fm-3m)", "change_of_net_moment_muB": null}, "ground_state": {"method": "r²SCAN", "program": "dft", "energy_above_hull_meV_per_atom": 7, "magnetic_order": "none"}, "notes_on_the_results": {"notes": ["Relaxing moves the nearest atoms: 6 Au by 0.04 Å outwards on average; 6 Ga by between 0.19 Å inwards and 0.03 Å outwards.", "A learned potential (PET-OMat) gave DFT its first guess, and found no other low minimum by pushing the atoms around this vacancy.", "The remaining notes are on the crystal's structure and ground state.", "The crystal lies 7 meV per atom above another structure of this formula, one built by analogy with a form of AcAuGa, in space group Imm2."]}, "run_times": {"this_property": ["The learned potential PET-OMat, relaxations of a supercell with a vacancy (47 atoms, 1 defect position): 43 s on 16 vCPUs (AMD EPYC).", "r²SCAN relaxation in a fixed cell, 2 runs (16 k-points, 4 steps): 36 s (48 atoms) and 40 s (47 atoms) on 16 vCPUs (AMD EPYC).", "r²SCAN single point, 3 runs: from 19 s (12 atoms, 576 k-points) to 2.5 min (47 atoms, 144 k-points) on 16 vCPUs (AMD EPYC), summing to 3.2 min.", "r²SCAN single point (12 atoms, 64 k-points): 16 s on 4 vCPUs (AMD EPYC).", "Together these used 85 vCPU-minutes.", "Its runs, timed or not, include those on the perfect crystal, but not any shared ones behind its element's energy."]}}